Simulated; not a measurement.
{"formula": "IrGeP", "space_group": "Pmn2_1", "property": "second-order optical susceptibility", "method": {"name": "r²SCAN perturbation theory to third order, for the electrons at low frequency with the ions held", "program": "The DFT code, with our own scripts for the figures over directions", "known_error": "The error of these figures isn't known, since our tests against measurement counted no such run."}, "notes": ["The response has local fields but no excitons, and keeps r²SCAN's own gap, which is about 0.2 eV on its k-mesh, though a mesh can miss the band edges.", "The values leave out spin–orbit coupling."], "caution": "Some of these results are doubtful; see the notes after them.", "structure": {"cell": {"a": 2.904, "b": 5.388, "c": 6.101}, "sites": [["Ir", "2a", 0, 0.2265, 0], ["Ge", "2a", 0, 0.4099, 0.3724], ["P", "2a", 0, 0.0816, 0.6323]], "relaxed_in": "r²SCAN", "starting_structure": "a calculated one from the Alexandria database"}, "values": {"powder_d_pm_per_V": null, "largest_d_with_pump_and_harmonic_polarised_alike_pm_per_V": null}, "ground_state": {"method": "r²SCAN", "program": "dft", "energy_above_hull_meV_per_atom": 10, "magnetic_order": "none"}, "notes_on_the_results": {"notes": ["This run failed a check, so its figures are only in these notes, as calculated, and aren't given as values. In r²SCAN the gap is only 0.17 eV, under our limit of 0.3 eV, below which a response of third order may be far off. In r²SCAN the least direct gap is only 0.69 eV, under our limit of 0.7 eV, below which a response of third order depends strongly on the gap, and may not be converged.", "d = χ⁽²⁾/2 in pm/V, with x, y and z along a, b and c: d₃₂ = −178, d₃₃ = −86.6, d₃₁ = +39.9, and symmetry gives the rest.", "Kurtz and Perry's root mean square over orientations, as for a powder, is 126 pm/V. With the pump and its harmonic polarised alike, d reaches 225 pm/V, at θ = 51° from z and φ = 90° from x.", "The electrons' refractive index at low frequency is 4.112 for light polarised along a, 4.395 along b and 4.816 along c. Miller's ratio, the powder's d over the cube of the mean susceptibility of 18.8, is 0.019 pm/V. The run bounds its own numerical error at 0.74 pm/V in an entry of d.", "The remaining notes are on the crystal's structure and ground state.", "In r²SCAN, a gap as narrow as this crystal's is often half the real one, or less."]}, "run_times": {"this_property": ["r²SCAN DFPT Raman tensors and χ⁽²⁾ with their ground state (6 atoms, 160 k-points, 1,620-point k-mesh for the density and further k-points of its own for the field's response): 5.2 min on 16 vCPUs (AMD EPYC)."]}}